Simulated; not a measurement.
{"formula": "Zn3ScAlO6", "space_group": "R3m", "property": "dielectric response", "method": {"name": "r²SCAN perturbation theory, at 0 K", "program": "dft", "known_error": "In our tests against measurements, in r²SCAN, electronic permittivities under 5, in transition metals' compounds, were typically 10% off (4 crystals), and static ones under 20 were 4% off (85, mostly measured at room temperature)."}, "notes": ["The indices and the reflectance, at normal incidence, hold well below the gap and above the vibrations, and the polarisability is by Clausius and Mossotti's relation. A single permittivity is a mean over directions, and the single index and the reflectance follow from the mean electronic permittivity. The principal indices are listed lowest first, and the birefringence is their spread.", "Tensors have x along a and y in the plane of a and b, and a Born tensor is that of the atom at its site's listed position, with a row for each direction of the field. An element's sites are numbered in the structure's order.", "The listed frequencies are harmonic, at Γ and transverse, with each degenerate set given once. Stability away from Γ wasn't calculated.", "The static permittivity is for a cell that keeps its shape, so it leaves out any part from a piezoelectric strain.", "The remaining notes are on the crystal's structure and ground state.", "The gap in r²SCAN is typically 20 to 30% too narrow, by our tests."], "structure": {"cell": {"a": 3.216, "c": 41.128}, "sites": [["Zn", "3a", 0, 0, 0], ["Zn", "3a", 0, 0, 0.1242], ["Zn", "3a", 0, 0, 0.5213], ["Sc", "3a", 0, 0, 0.2607], ["Al", "3a", 0, 0, 0.3954], ["O", "3a", 0, 0, 0.0621], ["O", "3a", 0, 0, 0.172], ["O", "3a", 0, 0, 0.3495], ["O", "3a", 0, 0, 0.4413], ["O", "3a", 0, 0, 0.5689], ["O", "3a", 0, 0, 0.9525]], "relaxed_in": "r²SCAN", "starting_structure": "a calculated one, made by putting other elements into a structure from the Materials Project or the Crystallography Open Database and relaxing it with the learned potential PET-OMat"}, "values": {"static_permittivity": 11.3, "electronic_permittivity": 3.82, "ionic_permittivity": 7.44, "refractive_index": 1.95, "principal_refractive_indices": [1.929, 1.967, 1.967], "birefringence": 0.038, "reflectance_below_the_gap": 0.104, "electronic_polarisability_Å3_per_formula_unit": 14.2, "static_permittivity_tensor": [[11.7, 0, 0], [0, 11.7, 0], [0, 0, 10.5]], "electronic_permittivity_tensor": [[3.87, 0, 0], [0, 3.87, 0], [0, 0, 3.72]], "born_charges_e": [{"site": "Zn1", "mean": 2.12, "tensor": [[2.0, 0, 0], [0, 2.0, 0], [0, 0, 2.38]]}, {"site": "Zn2", "mean": 2.11, "tensor": [[2.0, 0, 0], [0, 2.0, 0], [0, 0, 2.32]]}, {"site": "Zn3", "mean": 2.06, "tensor": [[2.07, 0, 0], [0, 2.07, 0], [0, 0, 2.04]]}, {"site": "Sc", "mean": 3.67, "tensor": [[4.22, 0, 0], [0, 4.22, 0], [0, 0, 2.56]]}, {"site": "Al", "mean": 2.97, "tensor": [[2.67, 0, 0], [0, 2.67, 0], [0, 0, 3.57]]}, {"site": "O1", "mean": -2.09, "tensor": [[-2.08, 0, 0], [0, -2.08, 0], [0, 0, -2.09]]}, {"site": "O2", "mean": -2.02, "tensor": [[-2.05, 0, 0], [0, -2.05, 0], [0, 0, -1.94]]}, {"site": "O3", "mean": -2.06, "tensor": [[-1.99, 0, 0], [0, -1.99, 0], [0, 0, -2.19]]}, {"site": "O4", "mean": -2.07, "tensor": [[-1.99, 0, 0], [0, -1.99, 0], [0, 0, -2.21]]}, {"site": "O5", "mean": -2.36, "tensor": [[-2.42, 0, 0], [0, -2.42, 0], [0, 0, -2.23]]}, {"site": "O6", "mean": -2.34, "tensor": [[-2.41, 0, 0], [0, -2.41, 0], [0, 0, -2.21]]}], "infrared_active_frequencies_cm-1": [62, 73, 106, 172, 176, 206, 273, 305, 316, 385, 413, 450, 451, 460, 566, 597, 608, 610, 661, 710], "permittivity_that_each_adds": [0.14, 0.04, 0.0, 0.06, 0.28, 0.07, 0.5, 0.1, 3.34, 0.02, 0.54, 1.18, 0.01, 0.74, 0.0, 0.03, 0.28, 0.08, 0.0, 0.01], "other_optical_frequencies_cm-1": [], "highest_polar_longitudinal_frequency_cm-1": 736}, "ground_state": {"method": "r²SCAN", "program": "dft", "energy_above_hull_meV_per_atom": 38, "magnetic_order": "none"}, "notes_on_the_results": {"notes": ["Of the 7.44 that the ions add to the mean permittivity, 3.34 comes from the vibration at 316 cm⁻¹ (kinetic energy 63% O and 37% Sc), 1.18 from that at 450 cm⁻¹ (63% O and 26% Al) and 0.74 from that at 460 cm⁻¹ (84% O). The lowest vibration that adds 0.1 or more is at 62 cm⁻¹ (55% Zn, 24% O and 16% Sc), and adds 0.14. The polar vibrations' mean frequency, weighted by what each adds and taken over inverse squares, is 258 cm⁻¹.", "The lowest optical vibration's kinetic energy is 55% Zn, 24% O and 16% Sc, and the highest one's 62% O and 28% Al."]}, "run_times": {"this_property": ["r²SCAN DFPT Γ-point phonons, permittivity and Born charges with their ground state (11 atoms, 169 k-points, further k-points of its own for the field's response): 50 s on 16 vCPUs (Intel Xeon)."]}}